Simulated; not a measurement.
{"formula": "Ba3Sb2O8", "space_group": "R-3m", "property": "electronic permittivity and Born charges", "method": {"name": "HSE06 perturbation theory, with the ions held, on the structure from r²SCAN", "program": "dft", "known_error": "In our tests of HSE06 on 19 crystals without moments, the electronic permittivity was typically 2% from the measured one, and at worst 35% too low."}, "notes": ["The indices and the reflectance, at normal incidence, hold well below the gap and above the vibrations, and the polarisability is by Clausius and Mossotti's relation. A single permittivity is a mean over directions, and the single index and the reflectance follow from the mean electronic permittivity. The principal indices are listed lowest first, and the birefringence is their spread.", "Tensors have x along a and y in the plane of a and b, and a Born tensor is that of the atom at its site's listed position, with a row for each direction of the field. An element's sites are numbered in the structure's order.", "The values leave out spin–orbit coupling.", "The remaining notes are on the crystal's structure and ground state.", "The gap in r²SCAN is typically 20 to 30% too narrow, by our tests."], "caution": "Some of these results are doubtful; see the notes after them.", "structure": {"cell": {"a": 6.07, "c": 21.451}, "sites": [["Ba", "3a", 0, 0, 0], ["Ba", "6c", 0, 0, 0.2004], ["Sb", "6c", 0, 0, 0.4059], ["O", "6c", 0, 0, 0.3186], ["O", "18h", 0.1646, 0.8354, 0.1017]], "relaxed_in": "r²SCAN", "starting_structure": "a calculated one, made by putting other elements into a structure from the Materials Project or the Crystallography Open Database and relaxing it with the learned potential PET-OMat"}, "values": {"electronic_permittivity": 3.34, "refractive_index": 1.83, "principal_refractive_indices": [1.813, 1.813, 1.857], "birefringence": 0.043, "reflectance_below_the_gap": 0.086, "electronic_polarisability_Å3_per_formula_unit": 23.9, "electronic_permittivity_tensor": [[3.29, 0, 0], [0, 3.29, 0], [0, 0, 3.45]], "born_charges_e": [{"site": "Ba1", "mean": 2.7, "tensor": [[2.63, 0, 0], [0, 2.63, 0], [0, 0, 2.82]]}, {"site": "Ba2", "mean": 2.91, "tensor": [[2.64, 0, 0], [0, 2.64, 0], [0, 0, 3.45]]}, {"site": "Sb", "mean": 3.43, "tensor": [[3.41, 0, 0], [0, 3.41, 0], [0, 0, 3.48]]}, {"site": "O1", "mean": -1.89, "tensor": [[-1.45, 0, 0], [0, -1.45, 0], [0, 0, -2.76]]}, {"site": "O2", "mean": -1.93, "tensor": [[-2.15, 0.32, 0.23], [0.32, -1.79, -0.13], [0.26, -0.15, -1.86]]}]}, "ground_state": {"method": "r²SCAN", "program": "dft", "energy_above_hull_meV_per_atom": 60, "magnetic_order": "none"}, "notes_on_the_results": {"notes": ["The structure's stability wasn't tested in HSE06. In r²SCAN a vibration at Γ is imaginary, at 46i cm⁻¹."]}, "run_times": {"this_property": ["HSE06 single point (13 atoms, 16 k-points): 5 s on 16 vCPUs (AMD EPYC).", "HSE06 DFPT permittivity and Born charges with their ground state (13 atoms, 16 k-points, further k-points of its own for the field's response): 53 s on 16 vCPUs (Intel Xeon).", "Together these used 15 vCPU-minutes."]}}